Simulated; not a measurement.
{"formula": "CaMnSiO4", "space_group": "Cmcm", "property": "band gap and magnetic moments under pressure", "method": {"name": "r²SCAN+U (U = 1.7 eV on Mn), from cells of slightly less and more volume with the shape and atoms relaxed, at 0 K", "program": "dft", "known_error": "In our tests of r²SCAN on nine mostly stiff crystals without moments, the gap's dE/d ln V was on average 1.0 eV from the measured one and its dE/dP 7 meV per GPa, though a soft crystal's error per GPa can be many times that, and those tests say nothing of a magnet's slopes."}, "notes": ["The remaining notes are on the crystal's structure and ground state.", "In our tests on oxides of divalent Mn or Ni, the gap in r²SCAN with a U was mostly too narrow, by up to 1.8 eV.", "r²SCAN+U can choose the wrong magnetic order, or give one to a crystal that really has none."], "caution": "The crystal's structure or ground state is in some doubt; see the notes after the results.", "structure": {"cell": {"a": 5.907, "b": 9.045, "c": 6.501}, "sites": [["Ca", "4a", 0, 0, 0], ["Mn", "4c", 0, 0.3341, 0.25], ["Si", "4c", 0, 0.642, 0.25], ["O", "8f", 0, 0.2557, 0.5446], ["O", "8g", 0.2182, 0.5272, 0.25]], "relaxed_in": "r²SCAN+U (U = 1.7 eV on Mn)", "starting_structure": "a calculated one from the Alexandria database"}, "values": {"gap_slope_with_pressure_meV_per_GPa": 10.5, "gap_slope_with_log_volume_eV": -1.25, "least_direct_gap_slope_with_log_volume_eV": -3.07, "log_moment_slope_with_log_volume": 0.06, "hydrostatic_bulk_modulus_GPa": 119}, "ground_state": {"method": "r²SCAN+U", "program": "dft", "energy_above_hull_meV_per_atom": 44, "band_gap_eV": 3.48, "magnetic_order": "antiferromagnetic"}, "notes_on_the_results": {"notes": ["With 2% less and more volume (steps of 0.02 in ln V), and the shape and atoms relaxed, in the same magnetic order, the pressure changes by +2.49 and −2.27 GPa, which is a bulk modulus of 119 GPa. Each 1% of volume changes a by 0.45%, b by 0.36% and c by 0.19%.", "The r²SCAN+U gap changes by +23 meV when squeezed and by −27 meV when stretched, so dE/d ln V is −1.25 eV and dE/dP is 10.5 meV per GPa.", "The least direct gap changes by +60 meV when squeezed and by −63 meV when stretched, so its dE/d ln V is −3.07 eV and its dE/dP is 25.8 meV per GPa.", "The integral of the spin density's size, which is 0.71 μB per atom, changes by −0.13% when squeezed and by +0.12% when stretched, so d ln m/d ln V is 0.06.", "The remaining notes are on the crystal's structure and ground state.", "The crystal lies 44 meV per atom above another structure of this formula, one from the Materials Project in space group Pnma."]}, "run_times": {"this_property": ["r²SCAN+U relaxation in a fixed cell, 6 runs (28 atoms, 120 k-points, spin-polarised): from 32 s (3 steps) to 49 s (4 steps) on 16 vCPUs (Intel Xeon), summing to 4.0 min.", "r²SCAN+U single point with band energies, 3 runs (28 atoms, 120 k-points, bands at 49 k-points, spin-polarised): 40 to 64 s each on 16 vCPUs (Intel Xeon), summing to 2.5 min.", "Together these used 1.7 vCPU-hours."]}}